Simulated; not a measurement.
{"formula": "La5Ni2Al", "space_group": "I4/mcm", "property": "electric field gradients and quadrupole couplings", "method": {"name": "r²SCAN", "program": "our DFT code", "known_error": "These runs use our DFT code's usual PAW data, as the ground state did."}, "notes": ["The gradients are for atoms at rest. Vzz is the tensor's principal value of largest size. A coupling is the size of eQVzz/h, for the isotope's tabulated quadrupole moment Q (Stone, IAEA, INDC(NDS)-0833, 2021). A site's number counts its element's sites in the structure's order."], "caution": "Some of these results are doubtful; see the notes after them.", "structure": {"cell": {"a": 8.056, "c": 13.549}, "sites": [["La", "4c", 0, 0, 0], ["La", "16l", 0.1595, 0.6595, 0.1387], ["Ni", "8h", 0.3806, 0.8806, 0], ["Al", "4a", 0, 0, 0.25]], "relaxed_in": "r²SCAN", "starting_structure": "a calculated one from the Alexandria database"}, "values": {"sites": {"La1": {"Vzz_1e21_V_per_m2": -5.29, "asymmetry": 0.0, "isotope": "139La", "quadrupole_coupling_size_MHz": 26.3, "highest_NQR_line_MHz": 5.64}, "La2": {"Vzz_1e21_V_per_m2": 6.88, "asymmetry": 0.76, "isotope": "139La", "quadrupole_coupling_size_MHz": 34.3, "highest_NQR_line_MHz": 6.89}, "Ni": {"Vzz_1e21_V_per_m2": -4.96, "asymmetry": 0.1, "isotope": "61Ni", "quadrupole_coupling_size_MHz": 19.4, "highest_NQR_line_MHz": 9.73}, "Al": {"Vzz_1e21_V_per_m2": -0.62, "asymmetry": 0.0, "Vzz_axis": "along c (towards a neighbouring La)", "isotope": "27Al", "quadrupole_coupling_size_MHz": 2.21, "highest_NQR_line_MHz": 0.664}}}, "ground_state": {"method": "r²SCAN", "program": "our DFT code", "energy_above_hull_meV_per_atom": 48, "magnetic_order": "ferromagnetic", "kind_of_order_is_decided_in_this_method": false}, "notes_on_the_results": {"notes": ["By Löwdin's projections in our DFT code, Al's p orbital along the axis of Vzz holds 0.81 electrons, and the two across it 0.78 each on average. These counts move charge from anions to cations, so they compare only between sites with like neighbours, and to about 0.03 electron. In our tests an imbalance of under 0.2 electron followed the gradient poorly.", "The gradient at Ni is less sure than the known error says. In our repeats of gradients over 0.3 × 10²¹ V/m² that passed our other checks, our DFT code's and VASP's sizes differed by over a quarter at 17 of 48 sites of Ni, against 4% of the sites of most other elements.", "At La1, La2 and Ni, a coarser mesh of k-points may change the gradient by up to a quarter, or by 0.04 × 10²¹ V/m² where it is small.", "The remaining notes are on the crystal's structure and ground state.", "DFT often gives a metal weak moments that the real one lacks, so this one's may not be real."]}, "run_times": {"this_property": ["Our DFT code, r²SCAN single point with electric field gradients (16 atoms, 432 k-points, spin-polarised): 2.7 min on 16 vCPUs (Intel Xeon).", "Our DFT code, r²SCAN single point with electric field gradients on a coarser k-mesh as a check (16 atoms, 200 k-points, spin-polarised): 13 min on 4 vCPUs (Intel Xeon).", "Our DFT code, r²SCAN single point, 2 runs (16 atoms, 200 k-points, spin-polarised): 2.0 to 2.2 min each on 16 vCPUs (Intel Xeon).", "Together these used 2.7 vCPU-hours."]}}